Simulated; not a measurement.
{"formula": "Ta2RuPtSn2", "space_group": "I-42d", "property": "point defect", "of": {"defect": "In on Sn's site"}, "method": {"name": "r²SCAN supercell at one k-point, searched from several starting structures in PBEsol, corrected for its size, and set against HSE06's band edges", "program": "VASP 6.6.1, with our DFT code for the band edges and the permittivity, and pydefect 0.10.1 for the correction", "known_error": "Twenty-four acceptors' levels were 0.26 eV from measured ones on average, and mostly too deep; formation energies were 0.5 eV off for Schottky and Frenkel pairs, nearly all in halides, and a like calculation of neutral oxygen vacancies was 0.8 eV off."}, "notes": ["Charges from +1 to −1 were calculated, in a supercell of 60 atoms whose images lie 11.6 Å apart. There, at one mean-value k-point, away from Γ, VASP relaxed eight defect structures with PBEsol, and then, with r²SCAN, the best at each charge that the defect held. A relaxation stops, often at its first step in the second functional, once it is predicted to gain under 4 meV more in the first or 8 meV in the second, and that gain is counted. One that runs out of steps may have up to 50 meV left. The size correction (after Kumagai and Oba) uses a static permittivity of 27 to 28 by axis.", "This method can miss carriers that trap themselves on low-spin Co in its oxides, so it may miss one on Pt and Ru here, and a shallow level may in truth be deep.", "Only the nearest neighbours are listed, so longer bonds may be left out.", "The remaining notes are on the crystal's structure and ground state.", "In an intermetallic compound, boride, carbide or silicide of a transition metal, the gap in r²SCAN can be too wide as well as too narrow."], "caution": "Some of these results are doubtful; see the notes after them.", "values": {"host_band_gap_eV": 1.44, "stable_charges": [0, -1], "transition_levels": [{"charges": "0/-1", "above_valence_band_eV": 0.02, "below_conduction_band_eV": 1.43, "kind": "shallow acceptor"}], "formation_energy_with_fermi_level_at_valence_band_top_eV": {"0": 1.37, "-1": 1.39}, "formation_energy_with_fermi_level_in_mid_gap_eV": 0.67, "growth_for_these_energies": {"favours_the_defect": "most", "chemical_potentials_from_elements_at_0_K_eV": {"In": -0.21, "Sn": -0.18}, "in_equilibrium_with": ["solid Ta₃Ru from Alexandria", "solid PtIn₂ from the Materials Project", "solid TaRu from our own calculations"]}}, "structure": {"cell": {"a": 6.205, "c": 12.374}, "sites": [["Ta", "8d", 0.2424, 0.25, 0.125], ["Ru", "4a", 0, 0, 0], ["Pt", "4b", 0, 0, 0.5], ["Sn", "8d", 0.7547, 0.25, 0.125]], "relaxed_in": "r²SCAN", "starting_structure": "a calculated one from the Open Quantum Materials Database"}, "ground_state": {"method": "r²SCAN", "program": "our DFT code", "energy_above_hull_meV_per_atom": 0, "magnetic_order": "none"}, "notes_on_the_results": {"notes": ["Aligned by the mean electrostatic potential, HSE06's valence-band top lies 0.24 eV below r²SCAN's, and its conduction-band bottom 0.15 eV above r²SCAN's, whose gap is 1.05 eV with the supercell's settings. These values leave out spin–orbit coupling, which narrows the ground state's gap by 0.05 eV. Unless it is said below, a deep level stays put while those edges move, so its depth changes by that edge's shift.", "The level (0/−1) is shallow: no deeper state of its hole was found by a search that began in PBEsol, and a hydrogen-like model with a calculated band mass of 1 free-electron masses binds it by roughly 0.019 eV.", "At a charge of −1, it has 2 Ru at 2.70 Å, 2 Pt at 2.72 Å and 6 Ta at 3.02 to 3.15 Å, where Sn had 2 Ru at 2.67 Å, 2 Pt at 2.70 Å and 6 Ta at 3.03 to 3.18 Å.", "With the Fermi level at the valence-band top, the formation energy is 1.64 eV at a charge of +1. By these runs that charge is never stable, and in a larger cell the defect may not keep it.", "With the Fermi level less than 0.06 eV below the conduction-band bottom its energy is below zero, so it would form until it had pushed the Fermi level back."]}, "run_times": {"this_property": ["Our DFT code, r²SCAN single point (12 atoms, 36 k-points): 12 s on 4 vCPUs (Intel Xeon).", "Our DFT code, HSE06 single point with band energies (12 atoms, 75 k-points, bands at 4 k-points): 81 s on 16 vCPUs (AMD EPYC).", "Our DFT code, r²SCAN single point with band energies (12 atoms, 75 k-points, bands at 4 k-points): 10 s on 4 vCPUs (Intel Xeon).", "Our DFT code, r²SCAN DFPT Γ-point phonons, permittivity and Born charges with their ground state (12 atoms, 5×5×5 k-mesh, further k-points of its own for the field's response): 80 s on 16 vCPUs (AMD EPYC).", "pydefect, finite-size charge corrections, 8 runs: 1 to 2 s each on 4 vCPUs (AMD EPYC), summing to 15 s.", "Its runs, timed or not, include those on the perfect crystal, and any on an element, but not those behind its hull of competing phases."]}}